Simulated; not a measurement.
{"formula": "BaSm2CoO5", "space_group": "Immm", "property": "band gap", "method": {"name": "HSE06, without phonons or spin–orbit coupling", "program": "our DFT code", "known_error": "In our tests on 44 magnetic insulators of 3d metals, HSE06 missed the measured gap, mostly an edge of absorption, by 0.7 eV on average, and was usually too wide."}, "notes": ["Whether the gap is direct is judged in the zone of the magnetic cell, which is twice as large as the crystal's primitive cell and folds its bands.", "Real 4f levels can lie within the gap, and absorb light below it.", "Excitations within a partly filled d shell can absorb light far below this gap.", "The remaining notes are on the crystal's structure and ground state.", "Sm is calculated as trivalent, with its 4f electrons held in the core, so their moment and levels are left out. Its PAW file is pslibrary's, regenerated with an added f projector that was set by agreement with VASP.", "Sm's empty 4f level may really lie below the conduction band, and narrow the gap.", "r²SCAN+U can choose the wrong magnetic order, or give one to a crystal that really has none."], "values": {"band_gap_eV": 3.09, "gap_type": "direct", "least_direct_gap_eV": 3.09, "sizes_of_the_largest_moments_within_atomic_spheres_μB": {"Co": 2.48}}, "structure": {"cell": {"a": 3.79, "b": 5.889, "c": 11.718}, "sites": [["Ba", "2a", 0, 0, 0], ["Sm", "4j", 0.5, 0, 0.2969], ["Co", "2c", 0.5, 0.5, 0], ["O", "2d", 0.5, 0, 0.5], ["O", "8l", 0, 0.2421, 0.3523]], "relaxed_in": "r²SCAN+U (U = 2.3 eV on Co)", "starting_structure": "a measured one from the Crystallography Open Database"}, "ground_state": {"method": "r²SCAN+U", "program": "our DFT code", "energy_above_hull_meV_per_atom": 0, "band_gap_eV": 2.28, "magnetic_order_without_4f_moments": "antiferromagnetic"}, "run_times": {"this_property": ["Our DFT code, HSE06 single point with band energies (18 atoms, 30 k-points, bands at 4 k-points, spin-polarised): 4.6 min on 16 vCPUs (AMD EPYC)."]}}